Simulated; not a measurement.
{"formula": "NiMnFeTe3", "space_group": "P2_1/m", "property": "band gap", "method": {"name": "HSE06, without phonons or spin–orbit coupling", "program": "dft", "known_error": "In our tests HSE06 left no gap in two magnets that are measured to have one of about 1 eV or more."}, "notes": ["The calculation keeps the crystal's symmetry, so it could miss a gap that needs orbitals or charges to order, or atoms to pair.", "The remaining notes are on the crystal's structure and ground state.", "r²SCAN+rVV10 can give a metal moments that are too large, or that the real one lacks, and can choose the wrong order."], "caution": "Some of these results are doubtful; see the notes after them.", "values": {"band_gap_eV": 0.0}, "structure": {"cell": {"a": 7.435, "b": 3.839, "c": 10.197, "beta": 106.57}, "sites": [["Ni", "2e", 0.0402, 0.25, 0.4279], ["Mn", "2e", 0.1976, 0.25, 0.6998], ["Fe", "2e", 0.5879, 0.25, 0.0814], ["Te", "2e", 0.5745, 0.25, 0.8199], ["Te", "2e", 0.7379, 0.25, 0.4999], ["Te", "2e", 0.9516, 0.25, 0.1691]], "relaxed_in": "r²SCAN+rVV10", "starting_structure": "a calculated one from the Open Quantum Materials Database"}, "ground_state": {"method": "r²SCAN+rVV10", "program": "dft", "energy_above_hull_meV_per_atom": 39, "band_gap_eV": 0.0, "band_gap_with_spin_orbit_eV": 0.0, "magnetic_order": "antiferromagnetic"}, "notes_on_the_results": {"notes": ["HSE06's state is the lower of two that were found with the d or f orbitals filled differently, by 2 meV per atom."]}, "run_times": {"this_property": ["HSE06 single point with band energies, 2 runs (24 atoms, 30 k-points, bands at 11 k-points, spin-polarised): 1.7 to 4.6 min each on 32 vCPUs.", "PBEsol+U single point, 7 runs (24 atoms, 6 k-points, spin-polarised): 19 to 54 s each on 4 vCPUs (Intel Xeon), summing to 3.9 min.", "PBEsol+U search for the lowest filling of the orbitals (24 atoms, 6 k-points, spin-polarised, light settings): 18 min on 4 vCPUs (Intel Xeon).", "PBEsol+U single point (24 atoms, 6 k-points, spin-polarised): 95 s on 4 vCPUs (Intel Xeon).", "Together these used 4.9 vCPU-hours."]}}